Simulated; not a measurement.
{"material": "amorphous SiO₂/largely crystalline HfO₂ with an oxide layer of 75% Ti and 25% C", "family": "dipole layers between amorphous silica and largely crystalline hafnia", "design": {"dopant": "Ti", "codopant": "C", "share": 25}, "added_cations_1e14_per_cm2": {"C": 1.81, "Ti": 5.44}, "method": "Learned potentials made this structure. NEP89 quenched the two films, and PET-MAD relaxed them, and then, with every mass set to 25 u, melted the middle of the stack at 5000 K, held it at 3200 K for 4.5 ps, cooled it to 1400 K in 9 ps and then to 100 K, and relaxed it. r²SCAN at 500 eV (PAW, Γ point, dipole correction) then relaxed it for up to 12 steps, towards 0.12 eV/Å. Atoms tagged 0 stayed where the potentials put them, and those tagged 2 moved as one body. The undoped stacks' and crystalline oxides' values were calculated beforehand in the DFT code, with the same PAW files. A threshold shift is the vacuum step of a blank, which is the same stack with a layer of HfO₂, less this stack's. In trials with C alone, no chain of bonds joined the silica to the hafnia in 12 of 16 cells. The shift of such a cell is that of two separate faces with the oxide between them, and not of a bonded gate stack. About half of the carbon was free CO₂.", "check_against_measurements": "This method missed its check: for six elements, differences between mean shifts were 0.32 V off, where 0.25 was allowed and predicting no change gives 0.44. That supports a large change's direction, and not its size. The other quantities are unchecked. No measured shift was compared for C. Measured with Ti alone, in other stacks: about +0.25 V for 1 nm of its oxide (Maeng et al., Applied Physics Letters 96, 082905, 2010).", "limits": "There is no silicon channel, gate metal or fixed charge, and the layer was put at the interface by hand. The potentials have no explicit long-range electrostatics. PET-MAD's energies favour large dipoles more than r²SCAN's do, so it probably exaggerates differences between layers. The slab's free faces can set its gap. The melt's height is fixed by an assumed volume for each oxide, which the added thickness mostly repeats.", "note": "This is one small glass. Its step scatters from glass to glass by 0.6 to 1.2 V, depending on the layer, so only the mean of many is a prediction. A state's shares are as the DFT code divides it among the atoms, and another division would give other shares.", "zero_of_the_shifts": "The blank only adds HfO₂ to HfO₂, which should shift nothing, yet its vacuum step lies 0.26 ± 0.05 V from that of the stack with no layer, for an unknown cause. So the zero of these shifts is unsure by about that much, and those from the blank were mostly more negative than the measured ones. This layer's mean shift is negative from the blank and positive from the stack with no layer, so the calculation doesn't show which way it moves a threshold.", "threshold_shift_of_all_cells_V": {"mean": -0.143, "standard_error": 0.059, "cells": 124, "mean_from_the_stack_with_no_layer": 0.131}, "r2SCAN": {"vacuum_step_hafnia_less_silica_eV": 0.009, "slab_gap_eV": 2.72, "highest_filled_state_shares": {"Si": 0.0, "O": 0.95, "Hf": 0.05, "C": 0.0, "Ti": 0.0}, "lowest_empty_state_shares": {"Si": 0.0, "O": 0.25, "Hf": 0.04, "C": 0.0, "Ti": 0.71}, "threshold_shift_V": -1.256, "largest_force_left_eV_per_angstrom": 0.082, "dopants": {"C": {"effective_coordination_number": 2.47, "oxygen_bond_angstrom": 1.221, "share_of_its_oxygens_on_Si": 0.0, "share_of_its_oxygens_on_Hf": 0.2}, "Ti": {"effective_coordination_number": 4.22, "oxygen_bond_angstrom": 1.862, "share_of_its_oxygens_on_Si": 0.29, "share_of_its_oxygens_on_Hf": 0.62}}, "Si_O_Si_bridges": 43, "oxygens_on_one_Si": 10, "O_O_bonds": 0}, "structure_from_the_learned_potentials": {"cell_angstrom": [10.5, 10.5, 29.0], "elements": "Si O O O O O O Si O Si O O Si O Si Si O O O O O O O Si O Si Si Si O Si O O Si O Si O O O Si Si O O O O O O Si Si O O O O O O Si Si O O O O O Si Si O O O O Si O Si O Si Hf O O Hf O O Hf Hf Hf O O Hf O O Hf O O O O O O Hf Hf O O Hf O O O O O O O O Hf O O Hf O O Hf Hf O O Hf O O O O O O Hf O Hf O O O Hf O O O Hf Hf Hf Hf O O O O O Hf Hf C C Ti O O Ti O O O O O O O O O Ti Ti O O O O Ti O Ti", "tags": "111010101010111010011001010101100011111010010110000111001101001101000001211112221112221121212212111211121112221221221211222121111212212121212222111111111111111111111111", "positions_angstrom": [[7.649, 4.036, 14.734], [2.717, 9.183, 13.752], [3.298, 9.69, 11.167], [4.388, 4.452, 5.977], [0.243, 9.306, 12.218], [7.135, 4.186, 5.91], [2.254, 3.654, 11.911], [8.097, 5.47, 6.285], [6.246, 3.152, 11.857], [2.338, 1.19, 5.721], [6.189, 1.629, 9.675], [5.652, 2.505, 7.354], [6.08, 7.885, 9.368], [7.32, 6.863, 9.455], [7.16, 4.471, 11.893], [0.326, 8.301, 8.346], [8.751, 10.392, 10.968], [5.387, 7.601, 7.954], [7.51, 8.94, 6.888], [6.416, 0.411, 11.885], [4.829, 8.107, 12.944], [2.685, 3.723, 7.689], [7.8, 0.941, 7.478], [1.737, 4.26, 10.484], [9.202, 10.196, 5.332], [5.789, 1.757, 11.242], [0.176, 9.542, 5.664], [3.366, 8.591, 12.386], [9.549, 5.746, 5.584], [3.022, 2.394, 12.54], [3.516, 2.62, 14.039], [5.148, 8.707, 5.693], [6.307, 1.23, 8.126], [0.181, 9.492, 7.278], [2.338, 0.415, 10.69], [6.313, 5.829, 12.241], [9.817, 8.519, 9.606], [5.091, 7.448, 10.567], [7.351, 5.313, 8.997], [5.132, 10.328, 5.949], [8.126, 4.205, 13.159], [1.743, 5.409, 5.749], [5.978, 4.854, 8.191], [2.985, 5.188, 9.908], [0.517, 6.892, 7.556], [3.025, 1.352, 9.535], [5.908, 7.36, 11.998], [0.481, 6.482, 5.982], [0.49, 7.967, 5.196], [2.345, 2.781, 5.264], [3.814, 0.568, 5.404], [6.632, 9.382, 9.687], [1.763, 8.147, 9.173], [0.7, 5.517, 10.667], [2.765, 4.144, 6.119], [6.256, 7.944, 6.624], [7.746, 4.536, 10.369], [7.206, 8.363, 11.987], [8.501, 5.274, 7.861], [4.236, 1.794, 11.656], [6.557, 0.323, 5.286], [7.849, 10.387, 6.217], [7.282, 9.766, 11.145], [0.853, 0.098, 10.107], [1.267, 0.123, 5.092], [1.221, 3.062, 9.51], [5.297, 0.058, 7.575], [2.272, 2.344, 8.434], [1.971, 1.234, 7.305], [5.749, 4.013, 6.8], [7.004, 6.656, 6.005], [10.178, 9.653, 10.754], [9.945, 2.228, 23.473], [4.625, 4.281, 19.506], [9.598, 3.551, 20.068], [8.417, 3.857, 18.549], [6.8, 0.55, 20.208], [3.547, 3.977, 23.9], [2.105, 7.476, 22.378], [4.696, 5.725, 23.466], [5.47, 5.635, 16.433], [4.239, 9.652, 19.052], [9.525, 0.267, 19.674], [9.943, 5.728, 23.482], [5.945, 5.726, 21.881], [5.987, 0.475, 23.847], [0.431, 2.164, 19.732], [4.018, 1.902, 18.957], [8.795, 7.479, 23.908], [8.306, 0.656, 16.288], [8.799, 0.484, 23.908], [1.75, 0.404, 20.181], [8.796, 3.976, 23.903], [4.694, 9.223, 23.472], [0.505, 9.267, 19.829], [0.695, 9.221, 21.896], [6.878, 5.128, 17.936], [0.169, 2.828, 16.281], [6.956, 5.45, 15.167], [0.738, 3.979, 23.846], [4.705, 7.417, 20.297], [9.611, 2.188, 17.92], [1.888, 3.599, 20.065], [3.223, 9.224, 22.084], [0.125, 7.641, 18.375], [7.253, 9.585, 18.237], [3.415, 7.658, 18.843], [8.474, 2.229, 22.084], [0.739, 0.478, 23.846], [7.36, 7.478, 22.375], [7.041, 2.228, 18.323], [3.547, 7.476, 23.899], [9.946, 9.227, 23.483], [5.994, 5.864, 19.701], [8.473, 9.23, 22.097], [3.219, 5.726, 22.083], [6.053, 9.09, 19.801], [0.702, 2.227, 21.891], [7.071, 4.05, 20.246], [5.546, 0.381, 14.408], [0.693, 5.73, 21.894], [3.226, 2.225, 22.09], [5.988, 3.982, 23.847], [5.711, 2.471, 19.83], [3.548, 0.474, 23.903], [2.988, 0.398, 18.006], [5.158, 6.891, 17.964], [1.666, 2.085, 17.906], [1.968, 7.909, 20.207], [7.361, 0.479, 22.38], [9.794, 5.084, 17.745], [8.472, 5.729, 22.093], [5.987, 7.472, 23.842], [0.79, 10.457, 13.815], [7.358, 3.979, 22.374], [2.955, 3.735, 18.405], [4.694, 2.226, 23.479], [2.487, 5.842, 18.398], [5.948, 2.232, 21.896], [3.962, 6.732, 15.415], [0.737, 7.478, 23.856], [5.948, 9.222, 21.889], [2.109, 3.976, 22.374], [2.11, 0.475, 22.376], [5.907, 9.889, 14.89], [8.866, 10.246, 15.64], [8.078, 0.608, 18.503], [7.249, 7.461, 20.208], [0.741, 1.7, 14.798], [2.723, 7.998, 15.417], [6.263, 8.904, 15.367], [4.002, 1.09, 16.422], [9.242, 10.344, 14.422], [2.559, 7.28, 11.932], [9.1, 9.097, 16.266], [3.105, 8.745, 17.014], [1.518, 4.284, 16.681], [6.41, 2.947, 14.96], [4.394, 3.901, 16.589], [0.84, 5.876, 17.476], [2.06, 6.721, 10.293], [1.111, 7.07, 16.021], [1.965, 1.115, 12.232], [8.958, 3.617, 15.584], [1.158, 9.493, 15.456], [0.285, 8.681, 16.85], [1.031, 9.985, 17.962], [4.696, 2.436, 15.438]]}, "structure_after_r2SCAN": {"cell_angstrom": [10.5, 10.5, 29.0], "elements": "Si O O O O O O Si O Si O O Si O Si Si O O O O O O O Si O Si Si Si O Si O O Si O Si O O O Si Si O O O O O O Si Si O O O O O O Si Si O O O O O Si Si O O O O Si O Si O Si Hf O O Hf O O Hf Hf Hf O O Hf O O Hf O O O O O O Hf Hf O O Hf O O O O O O O O Hf O O Hf O O Hf Hf O O Hf O O O O O O Hf O Hf O O O Hf O O O Hf Hf Hf Hf O O O O O Hf Hf C C Ti O O Ti O O O O O O O O O Ti Ti O O O O Ti O Ti", "tags": "111010101010111010011001010101100011111010010110000111001101001101000001211112221112221121212212111211121112221221221211222121111212212121212222111111111111111111111111", "positions_angstrom": [[7.478, 4.091, 14.744], [2.618, 9.247, 13.792], [3.215, 9.726, 11.208], [4.388, 4.452, 5.977], [0.165, 9.355, 12.228], [7.135, 4.186, 5.91], [2.219, 3.703, 11.87], [8.097, 5.47, 6.285], [6.17, 3.197, 11.806], [2.338, 1.19, 5.721], [6.154, 1.631, 9.672], [5.652, 2.505, 7.354], [6.058, 7.898, 9.373], [7.309, 6.888, 9.435], [7.074, 4.516, 11.891], [0.326, 8.301, 8.346], [8.69, 10.4, 10.938], [5.387, 7.601, 7.954], [7.51, 8.94, 6.888], [6.36, 0.443, 11.89], [4.736, 8.141, 12.94], [2.685, 3.723, 7.689], [7.8, 0.941, 7.478], [1.702, 4.292, 10.445], [9.202, 10.196, 5.332], [5.728, 1.782, 11.238], [0.176, 9.542, 5.664], [3.261, 8.642, 12.437], [9.549, 5.746, 5.584], [2.953, 2.442, 12.536], [3.387, 2.694, 14.043], [5.148, 8.707, 5.693], [6.307, 1.23, 8.126], [0.181, 9.492, 7.278], [2.273, 0.455, 10.72], [6.207, 5.861, 12.225], [9.818, 8.523, 9.606], [5.046, 7.471, 10.55], [7.347, 5.333, 9.0], [5.132, 10.328, 5.949], [8.001, 4.25, 13.178], [1.743, 5.409, 5.749], [5.978, 4.854, 8.191], [2.943, 5.234, 9.884], [0.517, 6.892, 7.556], [2.992, 1.362, 9.552], [5.819, 7.399, 12.005], [0.481, 6.482, 5.982], [0.49, 7.967, 5.196], [2.345, 2.781, 5.264], [3.814, 0.568, 5.404], [6.589, 9.402, 9.686], [1.767, 8.173, 9.158], [0.659, 5.543, 10.627], [2.765, 4.144, 6.119], [6.256, 7.944, 6.624], [7.718, 4.583, 10.388], [7.126, 8.391, 11.992], [8.501, 5.274, 7.861], [4.177, 1.82, 11.674], [6.557, 0.323, 5.286], [7.849, 10.387, 6.217], [7.219, 9.792, 11.153], [0.8, 0.129, 10.109], [1.267, 0.123, 5.092], [1.198, 3.083, 9.475], [5.297, 0.058, 7.575], [2.272, 2.344, 8.434], [1.971, 1.234, 7.305], [5.749, 4.013, 6.8], [7.004, 6.656, 6.005], [10.129, 9.679, 10.754], [9.646, 2.31, 23.486], [4.381, 4.352, 19.511], [9.34, 3.624, 20.09], [8.177, 3.915, 18.566], [6.549, 0.631, 20.213], [3.248, 4.059, 23.912], [1.806, 7.557, 22.39], [4.397, 5.807, 23.478], [5.296, 5.702, 16.443], [3.975, 9.725, 19.085], [9.255, 0.308, 19.645], [9.644, 5.809, 23.494], [5.646, 5.808, 21.894], [5.688, 0.557, 23.86], [0.171, 2.234, 19.75], [3.768, 1.973, 18.979], [8.496, 7.56, 23.921], [8.099, 0.732, 16.266], [8.5, 0.566, 23.92], [1.462, 0.479, 20.183], [8.497, 4.058, 23.916], [4.395, 9.304, 23.484], [0.243, 9.326, 19.839], [0.396, 9.302, 21.909], [6.66, 5.215, 17.946], [-0.017, 2.893, 16.333], [6.795, 5.509, 15.169], [0.439, 4.06, 23.859], [4.438, 7.492, 20.303], [9.371, 2.257, 17.941], [1.622, 3.664, 20.062], [2.924, 9.306, 22.096], [-0.173, 7.689, 18.372], [6.96, 9.667, 18.218], [3.162, 7.729, 18.861], [8.175, 2.31, 22.097], [0.44, 0.559, 23.859], [7.061, 7.559, 22.387], [6.781, 2.304, 18.314], [3.248, 7.557, 23.911], [9.647, 9.308, 23.496], [5.738, 5.941, 19.713], [8.174, 9.311, 22.11], [2.92, 5.808, 22.095], [5.788, 9.175, 19.819], [0.403, 2.308, 21.903], [6.808, 4.122, 20.252], [5.343, 0.391, 14.416], [0.394, 5.812, 21.907], [2.927, 2.306, 22.102], [5.689, 4.064, 23.859], [5.463, 2.55, 19.843], [3.249, 0.555, 23.915], [2.76, 0.471, 18.019], [4.882, 6.925, 17.977], [1.424, 2.136, 17.912], [1.697, 7.984, 20.205], [7.062, 0.56, 22.392], [9.568, 5.101, 17.713], [8.173, 5.81, 22.106], [5.688, 7.554, 23.855], [0.63, 10.532, 13.856], [7.059, 4.06, 22.387], [2.716, 3.806, 18.433], [4.395, 2.307, 23.491], [2.23, 5.908, 18.455], [5.649, 2.314, 21.908], [3.77, 6.772, 15.41], [0.438, 7.56, 23.868], [5.649, 9.303, 21.902], [1.81, 4.057, 22.386], [1.811, 0.556, 22.388], [5.698, 9.908, 14.93], [8.666, 10.328, 15.614], [7.812, 0.674, 18.495], [6.976, 7.549, 20.214], [0.606, 1.746, 14.871], [2.548, 8.048, 15.444], [6.054, 8.93, 15.43], [3.814, 1.177, 16.447], [9.073, 10.448, 14.401], [2.466, 7.325, 11.96], [8.879, 9.168, 16.222], [2.942, 8.827, 17.0], [1.33, 4.351, 16.709], [6.242, 2.998, 14.949], [4.213, 3.977, 16.611], [0.612, 5.928, 17.511], [2.017, 6.76, 10.308], [0.929, 7.115, 16.074], [1.88, 1.181, 12.23], [8.782, 3.657, 15.58], [0.935, 9.484, 15.426], [0.042, 8.705, 16.854], [0.836, 9.984, 17.956], [4.526, 2.524, 15.483]]}, "run_times": ["melt and quench of 2 cells with the learned potential PET-MAD, 64 runs (168 atoms): 2,254 to 6,858 s each on 4 vCPUs (AMD EPYC, Intel Xeon).", "r²SCAN relaxation, 124 runs (168 atoms): 97 to 1,110 s each on 16 vCPUs (AMD EPYC, Intel Xeon).", "HSE06 single point, 4 runs (168 atoms): 434 to 783 s each on 16 vCPUs (AMD EPYC, Intel Xeon)."]}